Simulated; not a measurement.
{"formula": "LaIrSi3", "space_group": "I4mm", "property": "vacancy", "of": {"defect": "Si vacancy", "site": ["Si", "2a", 0, 0, 0.5861], "charge": 0}, "method": {"name": "r²SCAN supercell, relaxed in a fixed cell", "program": "dft", "known_error": "In 25 pure metals the vacancy's energy was 0.3 eV from the measured one on average and up to 1.1 eV off; no alloy or metallic compound was checked, and of magnetic compounds only two oxides, whose O vacancies were 0.3 and 0.9 eV too high."}, "notes": ["It is in a supercell of 50 atoms that repeats every 9.6 Å.", "In the compound the chemical potential of Si is at most its element's, and wherever it is lower, the vacancy costs less by as much.", "An element's sites are numbered in the order in which the structure lists them.", "The values leave out spin–orbit coupling."], "values": {"formation_energy_with_its_atom_put_in_its_element_eV": 1.83, "the_same_with_no_atom_moved_eV": 2.15, "element_as": "Si (space group Fd-3m)", "change_of_net_moment_muB": 0.0}, "structure": {"cell": {"a": 4.289, "c": 9.866}, "sites": [["La", "2a", 0, 0, 0], ["Ir", "2a", 0, 0, 0.3443], ["Si", "2a", 0, 0, 0.5861], ["Si", "4b", 0, 0.5, 0.2368]], "relaxed_in": "r²SCAN", "starting_structure": "a measured one from the Crystallography Open Database"}, "ground_state": {"method": "r²SCAN", "program": "dft", "energy_above_hull_meV_per_atom": 0, "magnetic_order": "none"}, "notes_on_the_results": {"notes": ["Of the sites that DFT relaxed, the cheapest is Si1. The energy with no atom moved is rough, since it adds the gain by relaxing as found on the relaxation's coarser k-points.", "Relaxing moves the nearest atoms: 1 Ir by 0.08 Å outwards; 4 Si by 0.22 Å outwards.", "The final run's finer k-points raised the vacancy's energy by 0.15 eV, which is included. A learned potential (PET-OMat) gave DFT its first guesses, and found no other low minimum by pushing the atoms around this vacancy. Also relaxed: Si2, 0.37 eV higher (its largest move is Ir's 0.10 Å). That comparison is only on the relaxation's coarser k-points."]}, "run_times": {"this_property": ["The learned potential PET-OMat, relaxations of a supercell with a vacancy (49 atoms, 2 defect positions): 35 s on 16 vCPUs (AMD EPYC).", "r²SCAN relaxation in a fixed cell, 3 runs (18 k-points, 5 steps): from 34 s (50 atoms) to 43 s (49 atoms) on 16 vCPUs (AMD EPYC), summing to 1.9 min.", "r²SCAN single point, 7 runs (49 atoms): from 19 s (18 k-points) to 3.3 min (180 k-points) on 16 vCPUs, summing to 7.5 min.", "r²SCAN single point, 2 runs (5 atoms): 11 s (180 k-points) and 53 s (1,800 k-points) on 4 vCPUs (AMD EPYC).", "Together these used 2.7 vCPU-hours.", "Its runs, timed or not, include those on the perfect crystal, but not any shared ones behind its element's energy."]}}